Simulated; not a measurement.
{"formula": "Ag2MgSnS4", "space_group": "I-4", "property": "large polarons", "method": {"name": "r²SCAN, by Fröhlich's model and Feynman's solution of it, from the band masses, the Born charges and the vibrations at Γ", "program": "dft", "known_error": "In our tests on six simple semiconductors and halides, the electrons' coupling lay within 20% of the value that follows from measurements in five (listed by Devreese, arXiv:cond-mat/0004497) and was half of it in CuCl (whose measured phonon we took from memory), and holes, edges of d or f bands and compounds of Pb, Bi or Po weren't tested."}, "notes": ["Spin–orbit coupling is left out. Where an edge is made of the levels of Sn, other than s levels, it can change that carrier's mass severalfold, and the other values change with the mass.", "Masses are in electron masses, at the polar phonons' energy from each band edge, and α is the Fröhlich coupling. The model leaves out short-range forces, which can trap a carrier whatever its α.", "The remaining notes are on the crystal's structure and ground state.", "r²SCAN puts Cu's and Ag's filled d levels too high, so such a compound's gap is typically 0.6 to 1.1 eV too narrow, and can close."], "caution": "Some of these results are doubtful; see the notes after them.", "values": {"electron_frohlich_coupling": 0.477, "electron_polaron_binding_meV": 17, "electron_polaron_mass_m_e": 0.23, "hole_frohlich_coupling": 1.0, "hole_polaron_binding_meV": 35, "hole_polaron_mass_m_e": 1.2, "mean_longitudinal_polar_phonon_meV": 35}, "structure": {"cell": {"a": 5.84, "c": 11.212}, "sites": [["Ag", "2a", 0, 0, 0], ["Ag", "2c", 0, 0.5, 0.25], ["Mg", "2b", 0, 0, 0.5], ["Sn", "2d", 0, 0.5, 0.75], ["S", "8g", 0.2305, 0.254, 0.6254]], "relaxed_in": "r²SCAN", "starting_structure": "a calculated one from the Alexandria database"}, "ground_state": {"method": "r²SCAN", "program": "dft", "energy_above_hull_meV_per_atom": 5, "magnetic_order": "none"}, "notes_on_the_results": {"notes": ["ε∞ is 5.87 and ε₀ is 8.41, and 1/ε∞ − 1/ε₀, as a mean over directions, is 0.0513. The longitudinal polar modes that screen most lie between 19 and 47 meV.", "Electrons, at Γ: the conductivity mass is 0.21, and α uses ⟨√m⟩² = 0.21. Summed over the polar modes, α is 0.48, and with a mean phonon of 35 meV the length √(ħ/2mω) is 23.0 Å. The polaron is bound by 16.7 meV, and its mass is 0.23.", "Holes, at Γ: the conductivity mass is 0.93, and α uses ⟨√m⟩² = 0.92. Summed over the polar modes, α is 1.00, and with a mean phonon of 35 meV the length √(ħ/2mω) is 10.9 Å. The polaron is bound by 35.1 meV, and its mass is 1.2. With the band's anisotropy, the coupling adds to the polaron's mass, to first order, as α = 1.26 would in a round band. By direction and band, the masses run from about 0.26 to 1.7 or more, so one mass stands for them only roughly.", "Each band within 0.12 eV of an edge is calculated out to 0.4 Å⁻¹ from it, and interpolated smoothly between the calculated directions. The conductivity mass is from the carriers' mean squared speed in those bands, by Boltzmann's weights. Their kT is set to two fifths of the phonons' energy, so that a parabolic band's current would be carried at that energy.", "For the coupling and the range of masses, a band is taken as a parabola in each direction, which understates α and the polaron's mass where it flattens further out. Where it doesn't reach the phonons' energy, the parabola is fitted where it comes nearest to that, and is rough. In the coupling, a split-off band counts by its Boltzmann factor at 300 K, or is left out if it's over 0.04 eV away and flat in some direction. A polaron's mass is the conductivity mass times the factor that Feynman's whole solution gives for the ellipsoid that best fits its band.", "With so narrow a calculated gap, ε∞ and a light band's mass can be far off, and the polarons' values with them."]}, "run_times": {"this_property": ["r²SCAN DFPT Γ-point phonons, permittivity and Born charges with their ground state (8 atoms, 128 k-points, 128-point k-mesh for the field's response in a reduced basis): 7.4 min on 16 vCPUs (Intel Xeon).", "r²SCAN single point with band energies, 2 runs (8 atoms, 4×4×4 k-mesh): 20 s (bands at 49 k-points) and 34 s (bands at 169 k-points) on 4 vCPUs (Intel Xeon).", "Together these used 2.0 vCPU-hours."]}}